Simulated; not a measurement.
{"formula": "WAl6Ge", "space_group": "Pm-3", "property": "electric field gradients and quadrupole couplings", "method": {"name": "r²SCAN", "program": "dft", "known_error": "In our tests on 74 crystals, 83 quadrupole couplings of various elements lay typically 10% from the measured ones, and within 25% four times in five, though small ones can be far off."}, "notes": ["The gradients are for atoms at rest. Vzz is the tensor's principal value of largest size. A coupling is the size of eQVzz/h, for the isotope's tabulated quadrupole moment Q (Stone, IAEA, INDC(NDS)-0833, 2021).", "Spin–orbit coupling is left out, which can move the gradients at and beside W. In our tests it moved some heavy elements' by next to nothing, and Bi's in Bi₂Se₃ by over half."], "structure": {"cell": {"a": 4.996}, "sites": [["W", "1a", 0, 0, 0], ["Al", "6f", 0.2443, 0, 0.5], ["Ge", "1b", 0.5, 0.5, 0.5]], "relaxed_in": "r²SCAN", "starting_structure": "a calculated one from the Materials Project"}, "values": {"sites": {"W": {"Vzz_1e21_V_per_m2": 0.0}, "Al": {"Vzz_1e21_V_per_m2": 4.07, "asymmetry": 0.18, "Vzz_axis": "along ⟨100⟩", "isotope": "27Al", "quadrupole_coupling_size_MHz": 14.4, "highest_NQR_line_MHz": 4.3}, "Ge": {"Vzz_1e21_V_per_m2": 0.0}}}, "ground_state": {"method": "r²SCAN", "program": "dft", "energy_above_hull_meV_per_atom": 50, "magnetic_order": "none"}, "notes_on_the_results": {"notes": ["By Löwdin's projections, Al's p orbital along the axis of Vzz holds 0.54 electrons, and the two across it 0.76 each on average. These counts move charge from anions to cations, so they compare only between sites with like neighbours, and to about 0.03 electron. In our tests such counts followed large changes of a gradient, but not always those of about 10%."]}, "run_times": {"this_property": ["r²SCAN single point with electric field gradients (8 atoms, 3,456 k-points): 7 s on 16 vCPUs (AMD EPYC).", "r²SCAN single point with electric field gradients (8 atoms, 1,458 k-points): 8 s on 4 vCPUs (AMD EPYC).", "r²SCAN single point (8 atoms, 686 k-points): 6 s on 4 vCPUs (AMD EPYC).", "Together these used 2.8 vCPU-minutes."]}}